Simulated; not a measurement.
{"formula": "YSc3O6", "space_group": "P2_1/m", "property": "quasiparticle band gap", "method": {"name": "G₀W₀ from r²SCAN, without phonons or spin–orbit coupling, but for the values that name the coupling", "program": "dft", "known_error": "In our tests on 25 oxides such as SnO₂, CaO and LaAlO₃, G₀W₀ from r²SCAN missed 12 measured band gaps by 0.4 eV on average, either way, and lay 0.3 above 13 edges of absorption."}, "notes": ["For the gap with spin–orbit coupling, each band edge is moved as the coupling moves it in r²SCAN.", "Excitons absorb light below this gap: by some tens of meV in a covalent semiconductor, by up to several tenths of an eV in an oxide, and by 1 to 4 eV where molecular ions or separate groups, such as NO₂⁻ or VO₄³⁻, hold them.", "The DFT code gives the quasiparticle levels, and our own scripts extrapolate them in plane waves and k-points and interpolate them onto a denser mesh of k-points."], "structure": {"cell": {"a": 8.65, "b": 3.183, "c": 8.791, "beta": 108.04}, "sites": [["Y", "2e", 0.0567, 0.25, 0.1948], ["Sc", "2e", 0.1676, 0.25, 0.5907], ["Sc", "2e", 0.4519, 0.25, 0.3308], ["Sc", "2e", 0.677, 0.25, 0.0091], ["O", "2e", 0.1179, 0.25, 0.9559], ["O", "2e", 0.3975, 0.25, 0.5584], ["O", "2e", 0.465, 0.25, 0.102], ["O", "2e", 0.7219, 0.25, 0.7703], ["O", "2e", 0.7949, 0.25, 0.2573], ["O", "2e", 0.9243, 0.25, 0.5924]], "relaxed_in": "r²SCAN", "starting_structure": "a calculated one from the Alexandria database"}, "values": {"band_gap_eV": 4.91, "gap_type": "direct", "valence_top_at": "Γ", "conduction_bottom_at": "Γ", "least_direct_gap_eV": 4.91, "numerical_error_eV": 0.09, "quasiparticle_weight_at_valence_top": 0.77, "quasiparticle_weight_at_conduction_bottom": 0.81, "gap_between_the_same_states_in_r²SCAN_eV": 3.19, "gap_between_the_same_states_with_bare_exchange_eV": 13.6, "band_gap_with_spin_orbit_eV": 4.91, "least_direct_gap_with_spin_orbit_eV": 4.91}, "ground_state": {"method": "r²SCAN", "program": "dft", "energy_above_hull_meV_per_atom": 42, "band_gap_eV": 3.19, "magnetic_order": "none"}, "notes_on_the_results": {"notes": ["On 30 k-points, with the screening and the empty bands cut off at 100 eV, G₀W₀'s gap is an unconverged 4.50 eV. Extrapolating the mesh, from 15 and 30 points, changes that by 0.00 eV. Extrapolating the basis, by runs with harder PAW files and cutoffs of up to 260 eV on a coarser mesh, and by a remainder that is fitted to higher cutoffs in small cells, changes it by +0.41 eV. The numerical error is about ±0.09 eV, mostly from the basis.", "Spin–orbit coupling changes r²SCAN's gap by under 0.02 eV."]}, "run_times": {"this_property": ["G₀W₀@r²SCAN quasiparticle energies with their ground state, 4 runs (20 atoms): from 12 s (3 k-points, 603 bands, 100 eV screening cutoff) to 38 s (15 k-points, 603 bands, 100 eV screening cutoff) on 4 vCPUs (AMD EPYC), summing to 1.8 min.", "G₀W₀@r²SCAN quasiparticle energies with their ground state, 2 runs (20 atoms): 38 s (3 k-points, 2,271 bands, 260 eV screening cutoff) and 47 s (30 k-points, 603 bands, 100 eV screening cutoff) on 16 vCPUs (AMD EPYC).", "r²SCAN single point with band energies (20 atoms, 48 k-points, bands at 14 k-points): 14 s on 4 vCPUs (Intel Xeon 6975P-C).", "r²SCAN+SOC single point with band energies (20 atoms, 48 k-points, with a search for the band edges over many further k-points): 48 s on 16 vCPUs (Intel Xeon).", "Together these used 43 vCPU-minutes."]}}